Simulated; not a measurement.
{"formula": "Cs3In2Br9", "space_group": "P6_3/mmc", "property": "lattice thermal conductivity", "of": {"temperature_K": 300}, "method": {"name": "the phonons' Boltzmann equation with three-phonon, four-phonon and isotope scattering, and wave-like tunnelling between branches, on forces from r²SCAN+rVV10", "program": "The DFT code, phono3py 4.13 and FourPhonon 1.3, with our own scripts for the force constants", "known_error": "In our tests near 300 K, some in PBEsol, crystals that were too anharmonic for this method or had imaginary modes came out at 0.3 to 4 times the measured value."}, "notes": ["The crystal is taken as perfectly ordered, and any mixing of its elements on one kind of site, as in a solid solution, would usually lower the conductivity, and greatly if their masses differ widely.", "An element's sites are numbered in the order in which the structure lists them.", "Wavevectors q are in the reciprocal axes of the conventional cell.", "The remaining notes are on the crystal's structure and ground state.", "The gap of a halide in r²SCAN+rVV10 is typically 25 to 35% too narrow, by our tests."], "caution": "Some of these results are doubtful; see the notes after them.", "values": {"conductivity_W_per_m_K": null}, "structure": {"cell": {"a": 7.658, "c": 19.155}, "sites": [["Cs", "2b", 0, 0, 0.25], ["Cs", "4f", "1/3", "2/3", 0.0768], ["In", "4f", "1/3", "2/3", 0.6528], ["Br", "6h", 0.5073, 0.0146, 0.25], ["Br", "12k", 0.1645, 0.329, 0.5853]], "relaxed_in": "r²SCAN+rVV10", "starting_structure": "a calculated one from the Materials Cloud three-dimensional crystals database, as copied in the data set Massive Atomic Diversity"}, "ground_state": {"method": "r²SCAN+rVV10", "program": "dft", "energy_above_hull_meV_per_atom": 0, "magnetic_order": "none"}, "notes_on_the_results": {"notes": ["The conductivity isn't settled, since at 300 K the calculated widths of its phonons are on average 8.4% of their frequencies, and we trust this perturbation theory only up to 8%. The fitted force constants give no imaginary phonon.", "The solution itself came to 0.33 W/(m K), as a mean over directions. That and the figures below may be far off, and count as no values. In our tests, crystals that were too anharmonic mostly came out at 0.4 to 0.9 times their measured conductivities, but CuI at 4 times. The force constants were fitted to the forces in 46 randomly displaced supercells, with Born charges found by perturbation theory with r²SCAN.", "By direction, the solution came to 0.33 W/(m K) in the plane of a and b, and 0.34 along c.", "The heat capacity is 1.17 MJ/(m³ K). In displacements as large as classical thermal motion's, the cubic forces are 26% of the harmonic ones. The strongest bonds set that figure, which says little of a loosely held atom. Over all the modes, most of which carry little heat, the phonons' widths are on average 8.4% of their frequencies. Four-phonon collisions make 16% of the scattering of those that carry the heat.", "Half of the heat is carried by phonons below 19 cm⁻¹, and nine tenths below 52, in a spectrum that reaches 224 and whose widest gap runs from 159 to 192. Half is carried by free paths of over 6.6 nm, in modes that hold 0.96% of the heat capacity. Half is carried by phonons that are faster than 1.2 km/s, and half by those that live longer than 5.4 ps. These medians follow whichever modes still carry the heat, so more scattering can raise them.", "By frequency, in steps of 20 cm⁻¹ from zero, the shares of the heat are 50, 36, 5, 2, 1 and 1%, with 5% above 120. By branch, counted from the lowest at each wavevector, the first 6 carry 15, 21, 13, 8, 15 and 3%, and the other 78 together 24%.", "These are the 8 modes with the largest shares of the heat on this mesh of 243 wavevectors, each with its number of equivalent wavevectors, its frequency, speed and lifetime, and their joint share: branch 3 at q = (1/9, 0, 0), ×6, 14 cm⁻¹, 2.5 km/s, 16 ps, 8.1%; branch 5 at q = (1/9, 0, 1/3), ×12, 18 cm⁻¹, 2.1 km/s, 8.4 ps, 5.8%; branch 2 at q = (1/9, 0, 1/3), ×12, 13 cm⁻¹, 1.5 km/s, 15 ps, 5.3%; branch 5 at q = (0, 0, 1/3), ×2, 15 cm⁻¹, 2.4 km/s, 18 ps, 3.6%; branch 2 at q = (1/9, 0, 0), ×6, 8 cm⁻¹, 1.3 km/s, 22 ps, 3.2%; branch 1 at q = (1/9, 0, 1/3), ×12, 10 cm⁻¹, 1.2 km/s, 13 ps, 3.1%; branch 1 at q = (1/9, 0, 0), ×6, 6 cm⁻¹, 1.1 km/s, 29 ps, 2.7%; branch 2 at q = (1/9, 1/9, 1/3), ×12, 15 cm⁻¹, 1.4 km/s, 9.3 ps, 2.1%. The modes nearest Γ also stand for the longer waves that the mesh misses, so their shares, and those of the lowest frequencies, depend on the mesh. The four-phonon rates are sampled at random, so the lifetime and share of a mode that is scattered mostly that way can be far off.", "It would be 16% higher without four-phonon scattering, the same with one isotope of each element, and the same by relaxation times, which treat every collision as resisting the flow. Tunnelling between modes gives 34% of it, or 0.11 W/(m K), which is left out of the shares of the heat above. Our own correction for the longest sound waves, which phono3py's mesh samples poorly, gives 9% of the conductivity. In grains of 100 nm, whose walls scatter every phonon, it is 0.30 W/(m K), or 91% as much. That includes 0.11 W/(m K) of tunnelling, which was calculated again with the walls' scattering added to the modes' widths. Of the heat in those grains, tunnelling aside, half is carried below 22 cm⁻¹ and nine tenths below 58, and the lowest three branches carry 47%. With tunnelling, the conductivity within such a grain is 0.30 W/(m K) along a, 0.30 along b and 0.31 along c. Tunnelling isn't calculated again for the mean values without four-phonon scattering and with one isotope of each element, but is held at 0.11 W/(m K).", "By the fitted force constants, the lowest optical mode at Γ is 18 cm⁻¹, moving the atoms mostly perpendicular to c, with 55% of its kinetic energy on Br (51% on Br2), 34% on Cs (34% on Cs2) and 11% on In; and the lowest mode of the waves that double the cell, at A, is 10 cm⁻¹, moving the atoms mostly perpendicular to c, with 54% of its kinetic energy on Br (37% on Br2 and 17% on Br1), 30% on Cs (21% on Cs2) and 16% on In. Under 40 cm⁻¹ the fit can be off by tens of cm⁻¹, and can hide a weak instability. A mode can be low because its atoms are heavy, so these shares needn't show which atom is held most loosely.", "At 300 K its phonons are strongly damped. Heat then also shifts their frequencies, which is left out, and can change the value by a third or more.", "A separate calculation of its harmonic spectrum, by frozen waves, found no imaginary mode at its own wavevectors."]}, "run_times": {"this_property": ["Drawing of randomly displaced supercells: 2 s on 4 vCPUs (AMD EPYC).", "r²SCAN+rVV10 single point, 50 runs: from 8 s (84 atoms, 1 k-point) to 41 s (140 atoms, 2 k-points) on 16 vCPUs (AMD EPYC), summing to 15 min.", "r²SCAN DFPT permittivity and Born charges with their ground state (28 atoms, 32 k-points, further k-points of its own for the field's response): 46 s on 16 vCPUs (AMD EPYC).", "phono3py and FourPhonon, phonon Boltzmann transport with three-phonon scattering and randomly sampled four-phonon processes, after a fit of force constants to given forces (28 atoms, 243 three-phonon q-points): 3.7 min on 16 vCPUs (Intel Xeon).", "Together these used 5.3 vCPU-hours."]}}